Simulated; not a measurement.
{"formula": "Ce2AuP2O", "space_group": "P-1", "property": "a calculation that gave no result", "of": {"calculation": "a fit to the energies of spin orders", "settings": {"transition": "Curie"}}, "method": {"name": "a fit to the energies of spin orders, for the crystal as relaxed in r²SCAN", "program": "The DFT code for the ground state"}, "notes": ["The remaining notes are on the crystal's structure and ground state.", "r²SCAN leaves the 4f electron of trivalent Ce at the Fermi level, which can make an insulator a metal. A partly filled 4f shell has several states in r²SCAN, and a calculation can end in one that is up to 0.1 eV per atom above the lowest.", "Beside the open 4f shell of trivalent Ce, Eu or Yb, the gap in r²SCAN usually opens at the 4f levels, and was 4 to 8 times too narrow in our tests on five oxides.", "r²SCAN can choose the wrong magnetic order, or give one to a crystal that really has none."], "caution": "The crystal's structure or ground state is in some doubt; see the notes after the results.", "structure": {"cell": {"a": 4.242, "b": 7.897, "c": 7.942, "alpha": 77.72, "beta": 75.15, "gamma": 75.28}, "sites": [["Ce", "2i", 0.1356, 0.1863, 0.0464], ["Ce", "2i", 0.1827, 0.7654, 0.3848], ["Au", "2i", 0.404, 0.3724, 0.2949], ["P", "2i", 0.1519, 0.4745, 0.7332], ["P", "2i", 0.4265, 0.954, 0.6429], ["O", "2i", 0.274, 0.8718, 0.0764]], "relaxed_in": "r²SCAN", "starting_structure": "a measured one from the Crystallography Open Database"}, "ground_state": {"method": "r²SCAN", "program": "dft", "energy_above_hull_meV_per_atom": 0, "magnetic_order": "ferromagnetic", "kind_of_order_is_decided_in_this_method": false}, "notes_on_the_results": {"notes": ["It was stopped before it finished.", "The remaining notes are on the crystal's structure and ground state.", "The crystal's relaxation began in space group C2/m with 12 atoms in the primitive cell, and didn't keep that symmetry.", "The magnetic order is undecided, since an order that lay near or below parallel spins in rougher runs has no final run on this structure."]}, "run_times": {"this_calculation": ["r²SCAN single point, 31 runs (spin-polarised): from 14 min (24 atoms, 48 k-points) to 62 min (48 atoms, 24 k-points) on 16 vCPUs (AMD EPYC), summing to 19 h.", "r²SCAN single point, 19 runs (48 atoms, 24 k-points, spin-polarised): 51 min to 2.4 h each on 32 vCPUs (AMD EPYC), summing to 24 h.", "r²SCAN single point, with its SCF unconverged, 42 runs (spin-polarised): from 7.8 min (48 atoms, 24 k-points) to 35 min (24 atoms, 48 k-points) on 16 vCPUs, summing to 9.9 h.", "Together these used 1241 vCPU-hours."]}}